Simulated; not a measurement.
{"material": "amorphous Al₆₁Mg₁₇P₁₄Si₈ oxide", "nominal_atomic_percent": {"Al": 23.51, "Mg": 6.55, "O": 61.46, "P": 5.39, "Si": 3.08}, "how_its_cells_were_made": "The learned potential PET-MAD-S 1.6 cooled 6 melts of about 99 atoms (starting temperature 3200 to 3700 K) at 70 to 82 K/ps, with its pressure corrected to DFT's, to 45% of their starting temperature, and then to 300 K in a few ps. VASP, in r²SCAN+rVV10 without spin, then relaxed each glass's atoms and volume at 0 K. Springs kept the hot anions from pairing. So fast a quench leaves more disorder than a real glass has, and the composition may really crystallise or unmix.", "cell": "Number 5 of 6. One cell's values scatter about the glass's.", "atoms_in_the_cell": {"Al": 23, "Mg": 7, "O": 60, "P": 5, "Si": 3}, "structure": {"method": "A learned potential's quench, last relaxed in r²SCAN+rVV10 by our DFT code.", "cubic_cell_side_angstrom": 10.308, "positions_angstrom": {"Al": [[2.54, 1.93, 1.11], [9.54, 3.49, 9.15], [3.05, 2.43, 4.34], [2.06, 8.35, 3.36], [8.35, 7.25, 8.06], [4.82, 7.24, 4.44], [3.61, 4.4, 2.98], [1.02, 1.02, 8.88], [8.56, 5.43, 5.44], [9.94, 1.73, 1.42], [5.08, 6.68, 8.92], [4.51, 4.38, 6.54], [6.91, 4.86, 7.91], [0.88, 4.63, 1.08], [9.25, 1.04, 7.25], [7.37, 2.0, 9.45], [6.2, 1.26, 6.67], [1.97, 9.38, 0.85], [0.84, 5.32, 3.95], [8.6, 4.24, 2.73], [6.3, 3.46, 4.65], [3.71, 6.63, 1.58], [9.49, 9.31, 2.45]], "Mg": [[3.88, 4.62, 10.01], [7.63, 6.94, 0.57], [1.22, 3.76, 6.26], [7.61, 1.19, 3.45], [0.68, 7.8, 5.8], [4.38, 0.08, 2.97], [3.28, 9.77, 5.78]], "O": [[8.79, 2.55, 2.51], [2.53, 5.23, 1.37], [6.28, 4.22, 6.31], [4.75, 6.44, 0.26], [1.41, 8.66, 9.63], [7.65, 4.61, 4.19], [3.22, 6.43, 8.5], [6.24, 0.26, 2.24], [7.36, 4.81, 1.5], [10.08, 10.18, 8.34], [8.5, 10.21, 1.31], [1.26, 6.99, 4.12], [8.29, 5.74, 7.1], [5.11, 4.89, 8.32], [6.3, 2.94, 2.84], [9.55, 0.75, 5.6], [5.79, 7.53, 5.92], [1.02, 2.91, 1.38], [1.47, 5.79, 6.78], [6.28, 2.87, 0.29], [7.48, 8.64, 7.33], [4.19, 6.1, 3.23], [6.69, 0.45, 10.02], [8.63, 7.1, 4.81], [3.2, 2.71, 9.76], [0.79, 8.85, 2.12], [4.83, 4.33, 1.52], [1.42, 1.99, 5.0], [0.1, 4.77, 9.86], [10.03, 7.82, 7.47], [1.32, 9.58, 4.76], [5.05, 1.96, 7.81], [5.5, 9.94, 6.43], [6.96, 6.43, 8.99], [0.11, 2.39, 7.92], [6.59, 8.54, 0.81], [8.25, 9.34, 3.86], [7.86, 3.64, 8.68], [10.24, 0.66, 3.05], [8.63, 7.57, 2.33], [9.07, 2.1, 10.17], [3.86, 0.94, 4.68], [2.2, 4.26, 4.14], [2.53, 0.91, 7.98], [4.49, 3.69, 4.7], [6.42, 7.5, 3.53], [9.05, 7.89, 9.66], [3.07, 3.39, 7.11], [10.14, 5.09, 2.47], [6.77, 1.83, 5.12], [5.13, 8.28, 8.2], [2.52, 8.06, 6.67], [1.05, 0.77, 0.31], [10.09, 4.65, 5.19], [3.74, 8.62, 4.16], [3.16, 0.3, 1.42], [7.62, 1.27, 7.74], [3.32, 2.63, 2.57], [2.97, 8.13, 1.76], [3.85, 6.01, 6.07]], "P": [[2.73, 6.58, 7.06], [6.22, 3.71, 1.52], [6.94, 9.98, 0.98], [7.88, 7.83, 3.68], [6.0, 8.59, 6.99]], "Si": [[0.01, 8.58, 8.88], [0.5, 0.71, 4.59], [3.51, 2.2, 8.19]]}}, "density": {"method": "The volume that VASP's r²SCAN+rVV10 gave after the learned potential's quench.", "known_error": "It was 4% from the measured density (root mean square) in 45 oxide glasses and dense films.", "g_per_cm3": 3.02}, "thermal_conductivity": {"method": "Calculated by the harmonic theory of Allen and Feldman, in r²SCAN+rVV10 without spin, by our plane-wave PAW DFT code. That relaxed the cell's atoms again at its volume, to 0.003 eV/Å, and found its force constants by perturbation theory, at 500 eV and Γ. They were interpolated to 4×4×4 wavevectors, with the long-ranged forces of the Born charges. A mode's diffusivity sums its couplings to the others by the heat flux, and we gave that sum's delta function a Gaussian's standard deviation of 1.5 meV, which is four spacings of the lower half of the modes. The modes have Bose–Einstein statistics, and the structure is frozen at every temperature. Anharmonicity, the long free paths of sound waves, any electrons' heat and a film's interfaces are left out.", "known_error": "It usually reads low, and it failed its check on films. For about 55 bulk oxide glasses at room temperature, it gave a median 0.8 of the measured value, and 0.65 to 1.1 for eight in ten. About a quarter of those were measured as diffusivities, which we multiplied by our own heat capacities. For 19 oxide and nitride films the median was 0.8 too, but that range was 0.5 to 1.6, and it predicted the changes between one laboratory's films no better than assuming none. In–Zn and In–Ga–Zn oxides read 0.45 to 0.75, and no oxide of Hf or Zr could be checked. Other temperatures are nearly unchecked, and the cold values can be much lower still, as Si₃N₄'s was at 100 K.", "at_300_k_w_per_m_k": 1.19, "along_x_y_and_z_at_300_k_w_per_m_k": [1.24, 1.15, 1.18], "by_temperature_w_per_m_k": {"100 K": 0.497, "150 K": 0.756, "200 K": 0.948, "250 K": 1.09, "300 K": 1.19, "400 K": 1.32, "500 K": 1.4, "600 K": 1.44}}, "dielectric_response": {"method": "Perturbation theory in r²SCAN+rVV10 by our DFT code, on a shifted 2×2×2 mesh, with the ions' part from the harmonic modes at Γ. One soft mode can dominate that part in a cell.", "known_error": "These weren't themselves checked against measurements. In 356 oxide cells both constants were a median 2% above those of a method in VASP, whose static constant erred by about 25% against measured oxides. That one was 1.6 to 1.8 times too high for five of nine films with much La or Zr, and only 0.4 to 0.6 of the four highest measured constants, those of Nb₂O₅, SrTa₂O₆, LaLuO₃ and a bismuth borate.", "electronic_dielectric_constant": 2.66, "static_dielectric_constant": 8.08, "mean_born_charges_e": {"Al": 2.75, "Mg": 2.15, "O": -1.74, "P": 3.35, "Si": 3.09}}, "run_times": ["r²SCAN+rVV10 relaxation, perturbation theory with a field and Allen–Feldman sums in our DFT code (98 atoms): 385 s on 16 vCPUs (AMD EPYC)."]}